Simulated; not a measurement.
{"material": "amorphous Ta₀.₆Al₀.₄O₂.₁ on SiGe", "family": "amorphous insulators on silicon, germanium and other cubic channels", "design": {"channel": "SiGe", "host": "Ta", "guest": "Al", "share": 0.4, "nitrogen": 0}, "what": "one periodic stack of amorphous Ta₀.₆Al₀.₄O₂.₁ and SiGe(001), with two interfaces", "formula": "Al16Ta24Ge44O100Si44", "method": "A stack is periodic, with two abrupt interfaces on SiGe(001), and has no native oxide, interlayer, hydrogen or fixed charge. The insulator has just enough extra anions to take the electrons of the faces' cut bonds. The channel is an unstrained, ordered cell of eight atoms, and not a random alloy. The insulator was melted and quenched between the faces by the learned potential PET-MAD, with every mass set to 25 u, under restraints that keep the channel whole, its back bonds free of anions, the anions apart and the film unpolarised. Then r²SCAN relaxed it for up to about eight steps at one k-point, with the channel's inner planes held, and lined up the two sides by the potentials at their atoms. The insulator's edges are medians over 6 cells of the glass alone, which PET-MAD quenched and r²SCAN relaxed. They are from PBE0 with 1/ε∞ of exact exchange, in one snapshot of PET-MAD's zero-point and 300 K vibrations. The channel's edges are HSE06's at r²SCAN's lattice, with the valence edge raised as spin–orbit coupling raises r²SCAN's. The code is our DFT code, but for the channel's lattice and spin–orbit shift and the glass's ε∞, which are VASP's.", "check_against_measurements": {"summary": "This method failed its check, against internal photoemission from one group on 12 channels and photoemission from seven groups on silicon. Between channels, a change in the insulator's conduction edge over the channel's valence edge was 0.68 eV off (root mean square), where 0.5 was allowed and predicting no change gives 0.70. A change of insulator was 0.69 eV off for electrons, against 0.64, and 0.87 for holes, against 0.92. Without silica, both were about twice as far off as predicting no change. Against internal photoemission, the conduction edges of insulators other than silica lay 0.5 eV too low on silicon, on average, and 0.5 eV too high on germanium. Barriers for holes were 0.7 eV too high on average, and Al₂O₃'s and HfO₂'s on silicon 0.9 to 2.3 eV too high. Nine of the alloy channels weren't compared, SiGe among them. The channel's gap, which the barrier for electrons subtracts, is unchecked, as are the density, the permittivity and the bonds.", "properties": {}}, "caveats": ["The potential feels no long-range field, and it sets where the ions near the interface end up, and so the interface's dipole. Melting eight pairs again in r²SCAN moved their mean barriers by up to 0.7 eV, and the standard errors leave that out.", "A stack has a gap if r²SCAN gives it over 0.3 eV at its one k-point. The others are averaged in, and the mean is unsound if they are the majority.", "By our own rule, a cell is partly crystallised if its cations' strongest Bragg peak is over half a perfect crystal's. Glassy ones have 0.15 to 0.4 of it, and some lie between.", "The hybrid's gaps of these glasses can miss those of real films by about 2 eV either way. Silica's is 9.9 eV against a measured 8.9 (Afanas'ev and Stesmans, 2000)."], "this_stack": {"electron_barrier_ev": 1.464, "hole_barrier_ev": 4.025, "r2scan_gap_at_one_k_point_ev": 0.456}, "mean_of_all_stacks": {"electron_barrier_ev": 1.438, "hole_barrier_ev": 4.049, "percent_with_a_gap": 100.0}, "partly_crystallised": false, "strongest_bragg_peak_of_the_cations": 0.314, "mean_atom_of_the_channel_faces": {"bonds_to_insulator_anions": 2.062, "bonds_to_insulator_cations": 0.0, "bonds_along_the_face": 0.0, "share_with_under_four_bonds": 0.062}, "largest_force_left_ev_angstrom": 0.274, "quench_ps": 14.1, "structure_from_learned_potential": {"lattice_angstrom": [[11.106, 0.0, 0.0], [0.0, 11.106, 0.0], [0.0, 0.0, 31.947]], "sites_fractional": [["Si", 0.9766, 0.9673, 0.4399], ["Ge", 0.2654, 0.2739, 0.4269], ["Si", 0.0286, 0.5473, 0.4602], ["Ge", 0.2448, 0.7311, 0.4258], ["Si", 0.5243, 0.0243, 0.4344], ["Ge", 0.7374, 0.2409, 0.4361], ["Si", 0.4762, 0.4724, 0.4329], ["Ge", 0.7582, 0.7608, 0.4272], ["Si", 0.1044, 0.389, 0.3951], ["Ge", 0.3852, 0.1259, 0.3889], ["Si", 0.1214, 0.88, 0.3922], ["Ge", 0.3798, 0.61, 0.3857], ["Si", 0.6193, 0.3711, 0.3902], ["Ge", 0.8846, 0.1216, 0.3947], ["Si", 0.6152, 0.8799, 0.3889], ["Ge", 0.8893, 0.6071, 0.3953], ["Si", 0.0042, 0.2507, 0.35], ["Ge", 0.2469, 0.0027, 0.3485], ["Si", 0.0019, 0.7467, 0.3495], ["Ge", 0.2377, 0.4925, 0.3468], ["Si", 0.5039, 0.2499, 0.3457], ["Ge", 0.7497, 0.0028, 0.3483], ["Si", 0.5009, 0.7474, 0.347], ["Ge", 0.748, 0.5, 0.3495], ["Si", 0.1223, 0.125, 0.3042], ["Ge", 0.3778, 0.375, 0.3042], ["Si", 0.1223, 0.625, 0.3042], ["Ge", 0.3778, 0.875, 0.3042], ["Si", 0.6223, 0.125, 0.3042], ["Ge", 0.8778, 0.375, 0.3042], ["Si", 0.6223, 0.625, 0.3042], ["Ge", 0.8778, 0.875, 0.3042], ["Si", 0.0027, 0.0, 0.2607], ["Ge", 0.2472, 0.25, 0.2607], ["Si", 0.0027, 0.5, 0.2607], ["Ge", 0.2472, 0.75, 0.2607], ["Si", 0.5027, 0.0, 0.2607], ["Ge", 0.7472, 0.25, 0.2607], ["Si", 0.5027, 0.5, 0.2607], ["Ge", 0.7472, 0.75, 0.2607], ["Si", 0.1223, 0.375, 0.2173], ["Ge", 0.3778, 0.125, 0.2173], ["Si", 0.1223, 0.875, 0.2173], ["Ge", 0.3778, 0.625, 0.2173], ["Si", 0.6223, 0.375, 0.2173], ["Ge", 0.8778, 0.125, 0.2173], ["Si", 0.6223, 0.875, 0.2173], ["Ge", 0.8778, 0.625, 0.2173], ["Si", 0.0027, 0.25, 0.1738], ["Ge", 0.2472, 0.0, 0.1738], ["Si", 0.0027, 0.75, 0.1738], ["Ge", 0.2472, 0.5, 0.1738], ["Si", 0.5027, 0.25, 0.1738], ["Ge", 0.7472, 0.0, 0.1738], ["Si", 0.5027, 0.75, 0.1738], ["Ge", 0.7472, 0.5, 0.1738], ["Si", 0.1223, 0.125, 0.1304], ["Ge", 0.3778, 0.375, 0.1304], ["Si", 0.1223, 0.625, 0.1304], ["Ge", 0.3778, 0.875, 0.1304], ["Si", 0.6223, 0.125, 0.1304], ["Ge", 0.8778, 0.375, 0.1304], ["Si", 0.6223, 0.625, 0.1304], ["Ge", 0.8778, 0.875, 0.1304], ["Si", 0.0038, 0.9973, 0.0848], ["Ge", 0.2481, 0.2477, 0.0874], ["Si", 0.0034, 0.5011, 0.0883], ["Ge", 0.2483, 0.7469, 0.0833], ["Si", 0.5089, 0.9933, 0.089], ["Ge", 0.7386, 0.2587, 0.0881], ["Si", 0.504, 0.5009, 0.0839], ["Ge", 0.7472, 0.7507, 0.0847], ["Si", 0.1145, 0.3682, 0.0465], ["Ge", 0.39, 0.1249, 0.0484], ["Si", 0.1209, 0.8708, 0.0368], ["Ge", 0.3842, 0.6232, 0.037], ["Si", 0.6239, 0.379, 0.0381], ["Ge", 0.867, 0.1288, 0.0496], ["Si", 0.6102, 0.8663, 0.0419], ["Ge", 0.889, 0.6279, 0.0433], ["Si", 0.9693, 0.2654, 0.0069], ["Ge", 0.2749, 0.9959, 0.001], ["Si", 0.0321, 0.7097, 0.9939], ["Ge", 0.2263, 0.4807, 0.9946], ["Si", 0.5225, 0.222, 0.0009], ["Ge", 0.732, 0.0165, 0.0051], ["Si", 0.462, 0.7678, 0.9841], ["Ge", 0.7829, 0.4909, 0.9963], ["O", 0.8831, 0.3657, 0.9844], ["Ta", 0.4477, 0.836, 0.6338], ["O", 0.9436, 0.5989, 0.4988], ["Ta", 0.9665, 0.9688, 0.5485], ["O", 0.2521, 0.6259, 0.7319], ["Al", 0.2936, 0.2343, 0.9393], ["O", 0.1463, 0.3747, 0.7506], ["Ta", 0.8558, 0.4782, 0.7619], ["O", 0.3192, 0.2678, 0.8872], ["O", 0.3933, 0.6858, 0.9488], ["O", 0.2894, 0.0184, 0.8653], ["Al", 0.0901, 0.3234, 0.7015], ["Ta", 0.2194, 0.0884, 0.5187], ["O", 0.4581, 0.9684, 0.4739], ["Ta", 0.1115, 0.5278, 0.5488], ["Ta", 0.6824, 0.2328, 0.8923], ["Al", 0.6175, 0.504, 0.8792], ["O", 0.0991, 0.1357, 0.8217], ["O", 0.2341, 0.8106, 0.9023], ["Ta", 0.8785, 0.6167, 0.8988], ["O", 0.6167, 0.3465, 0.6788], ["O", 0.209, 0.067, 0.7522], ["O", 0.1452, 0.6862, 0.557], ["O", 0.2483, 0.9269, 0.5136], ["Ta", 0.7812, 0.282, 0.6892], ["Ta", 0.2168, 0.0194, 0.8072], ["O", 0.9717, 0.7455, 0.9484], ["Ta", 0.5051, 0.4674, 0.6907], ["Al", 0.1665, 0.7872, 0.6], ["O", 0.3629, 0.0684, 0.6406], ["O", 0.8577, 0.845, 0.7932], ["O", 0.2843, 0.5055, 0.7962], ["Al", 0.3858, 0.8517, 0.5007], ["O", 0.4783, 0.5262, 0.5566], ["O", 0.7453, 0.1283, 0.6659], ["O", 0.5492, 0.9761, 0.6053], ["O", 0.6554, 0.9972, 0.7558], ["O", 0.1917, 0.9339, 0.6826], ["O", 0.3623, 0.7224, 0.8279], ["O", 0.1906, 0.3638, 0.9465], ["Al", 0.8986, 0.8745, 0.9294], ["O", 0.7814, 0.794, 0.9025], ["Ta", 0.3745, 0.6765, 0.7711], ["O", 0.8358, 0.0514, 0.5748], ["O", 0.0823, 0.4422, 0.6649], ["O", 0.5732, 0.7295, 0.6229], ["O", 0.5973, 0.7816, 0.9648], ["O", 0.2463, 0.0717, 0.9475], ["Ta", 0.9987, 0.7621, 0.7987], ["Al", 0.3044, 0.3771, 0.7598], ["O", 0.4932, 0.8626, 0.891], ["O", 0.0597, 0.8991, 0.5884], ["O", 0.628, 0.1203, 0.4461], ["O", 0.423, 0.0793, 0.7221], ["Al", 0.1929, 0.9625, 0.907], ["O", 0.0027, 0.2373, 0.8895], ["O", 0.9896, 0.4955, 0.9063], ["O", 0.7572, 0.8902, 0.6354], ["Al", 0.7583, 0.9701, 0.7965], ["O", 0.4251, 0.2639, 0.9664], ["O", 0.8541, 0.6548, 0.6405], ["O", 0.3422, 0.2837, 0.8017], ["O", 0.0881, 0.1128, 0.5522], ["O", 0.3552, 0.7499, 0.6714], ["O", 0.0644, 0.7733, 0.7419], ["O", 0.7113, 0.7158, 0.4782], ["O", 0.4108, 0.996, 0.8007], ["Ta", 0.1944, 0.7634, 0.7003], ["O", 0.3339, 0.7363, 0.4701], ["O", 0.2408, 0.4579, 0.5737], ["O", 0.7378, 0.7725, 0.7154], ["O", 0.8413, 0.972, 0.9664], ["O", 0.1223, 0.8812, 0.8133], ["Al", 0.8265, 0.6934, 0.5163], ["O", 0.0273, 0.1792, 0.9715], ["O", 0.1258, 0.7163, 0.6487], ["O", 0.4105, 0.3007, 0.604], ["Al", 0.389, 0.4541, 0.5939], ["O", 0.7658, 0.5476, 0.8639], ["O", 0.5316, 0.895, 0.686], ["O", 0.3092, 0.5427, 0.8833], ["O", 0.758, 0.3434, 0.7459], ["O", 0.3888, 0.8956, 0.9832], ["Al", 0.624, 0.7721, 0.9114], ["O", 0.5389, 0.1424, 0.8795], ["Ta", 0.9458, 0.2152, 0.8303], ["Ta", 0.5685, 0.6261, 0.5232], ["Al", 0.6378, 0.6657, 0.7421], ["Al", 0.9553, 0.1219, 0.9284], ["O", 0.3878, 0.3696, 0.7155], ["Ta", 0.5047, 0.9388, 0.7418], ["Ta", 0.4894, 0.996, 0.8545], ["O", 0.0022, 0.5765, 0.7877], ["O", 0.7771, 0.2742, 0.8475], ["Ta", 0.7109, 0.0442, 0.6153], ["O", 0.0178, 0.0018, 0.4878], ["O", 0.1129, 0.4637, 0.4926], ["O", 0.7197, 0.6218, 0.5488], ["O", 0.329, 0.8332, 0.7473], ["O", 0.4966, 0.7751, 0.5298], ["O", 0.2173, 0.1866, 0.4714], ["O", 0.7386, 0.5863, 0.775], ["Ta", 0.2717, 0.078, 0.6939], ["O", 0.8301, 0.3783, 0.6421], ["O", 0.0228, 0.9796, 0.9114], ["Ta", 0.3444, 0.3896, 0.8484], ["O", 0.9443, 0.2602, 0.7034], ["O", 0.6254, 0.13, 0.9817], ["O", 0.983, 0.4982, 0.5859], ["O", 0.9725, 0.7088, 0.856], ["O", 0.3654, 0.1236, 0.5467], ["O", 0.4942, 0.5652, 0.7468], ["O", 0.9573, 0.3563, 0.7976], ["Ta", 0.718, 0.7369, 0.6597], ["Ta", 0.4514, 0.1442, 0.597], ["O", 0.1882, 0.2158, 0.6821], ["O", 0.6472, 0.3804, 0.9151], ["O", 0.8846, 0.8308, 0.5335], ["O", 0.8622, 0.0869, 0.8083], ["O", 0.5093, 0.4274, 0.8489], ["O", 0.4265, 0.5119, 0.643], ["O", 0.5519, 0.6455, 0.8886], ["O", 0.6196, 0.1792, 0.5919], ["O", 0.8698, 0.8697, 0.4434], ["O", 0.6335, 0.5951, 0.6891], ["O", 0.3169, 0.8379, 0.5961], ["O", 0.6434, 0.964, 0.8358], ["O", 0.1137, 0.6504, 0.4416], ["O", 0.801, 0.144, 0.9174], ["Al", 0.091, 0.3784, 0.9005], ["Ta", 0.9406, 0.5042, 0.6441], ["O", 0.3748, 0.3768, 0.449], ["Ta", 0.3602, 0.6991, 0.8902], ["O", 0.1465, 0.3986, 0.8486], ["O", 0.1256, 0.603, 0.9823], ["O", 0.8961, 0.5163, 0.7085], ["Al", 0.1108, 0.4583, 0.7985], ["O", 0.7806, 0.5725, 0.9482], ["O", 0.5373, 0.7724, 0.7668], ["O", 0.5417, 0.5397, 0.4716]]}, "structure_after_r2scan": {"lattice_angstrom": [[11.106, 0.0, 0.0], [0.0, 11.106, 0.0], [0.0, 0.0, 31.947]], "sites_fractional": [["Si", 0.9737, 0.9751, 0.4399], ["Ge", 0.2698, 0.2791, 0.4272], ["Si", 0.01, 0.5691, 0.4621], ["Ge", 0.2419, 0.7318, 0.4283], ["Si", 0.5217, 0.0225, 0.435], ["Ge", 0.7337, 0.241, 0.4499], ["Si", 0.4811, 0.4734, 0.4332], ["Ge", 0.7557, 0.7702, 0.4286], ["Si", 0.1132, 0.3809, 0.3899], ["Ge", 0.3851, 0.1274, 0.3885], ["Si", 0.1206, 0.8819, 0.3939], ["Ge", 0.3833, 0.6161, 0.3878], ["Si", 0.6263, 0.3625, 0.3943], ["Ge", 0.8742, 0.1327, 0.398], ["Si", 0.616, 0.8838, 0.3876], ["Ge", 0.8828, 0.6095, 0.3966], ["Si", 0.9994, 0.2454, 0.3494], ["Ge", 0.2462, 0.0022, 0.3486], ["Si", 0.0025, 0.7471, 0.3509], ["Ge", 0.2431, 0.498, 0.347], ["Si", 0.5067, 0.2538, 0.3468], ["Ge", 0.7537, 0.0073, 0.349], ["Si", 0.5021, 0.7492, 0.3467], ["Ge", 0.7446, 0.495, 0.3505], ["Si", 0.1223, 0.125, 0.3042], ["Ge", 0.3778, 0.375, 0.3042], ["Si", 0.1223, 0.625, 0.3042], ["Ge", 0.3778, 0.875, 0.3042], ["Si", 0.6223, 0.125, 0.3042], ["Ge", 0.8778, 0.375, 0.3042], ["Si", 0.6223, 0.625, 0.3042], ["Ge", 0.8778, 0.875, 0.3042], ["Si", 0.0027, 0.0, 0.2607], ["Ge", 0.2472, 0.25, 0.2607], ["Si", 0.0027, 0.5, 0.2607], ["Ge", 0.2472, 0.75, 0.2607], ["Si", 0.5027, 0.0, 0.2607], ["Ge", 0.7472, 0.25, 0.2607], ["Si", 0.5027, 0.5, 0.2607], ["Ge", 0.7472, 0.75, 0.2607], ["Si", 0.1223, 0.375, 0.2173], ["Ge", 0.3778, 0.125, 0.2173], ["Si", 0.1223, 0.875, 0.2173], ["Ge", 0.3778, 0.625, 0.2173], ["Si", 0.6223, 0.375, 0.2173], ["Ge", 0.8778, 0.125, 0.2173], ["Si", 0.6223, 0.875, 0.2173], ["Ge", 0.8778, 0.625, 0.2173], ["Si", 0.0027, 0.25, 0.1738], ["Ge", 0.2472, 0.0, 0.1738], ["Si", 0.0027, 0.75, 0.1738], ["Ge", 0.2472, 0.5, 0.1738], ["Si", 0.5027, 0.25, 0.1738], ["Ge", 0.7472, 0.0, 0.1738], ["Si", 0.5027, 0.75, 0.1738], ["Ge", 0.7472, 0.5, 0.1738], ["Si", 0.1223, 0.125, 0.1304], ["Ge", 0.3778, 0.375, 0.1304], ["Si", 0.1223, 0.625, 0.1304], ["Ge", 0.3778, 0.875, 0.1304], ["Si", 0.6223, 0.125, 0.1304], ["Ge", 0.8778, 0.375, 0.1304], ["Si", 0.6223, 0.625, 0.1304], ["Ge", 0.8778, 0.875, 0.1304], ["Si", 0.0025, 0.9978, 0.0851], ["Ge", 0.2463, 0.2498, 0.0878], ["Si", 0.0026, 0.5014, 0.0882], ["Ge", 0.2474, 0.7477, 0.0833], ["Si", 0.5056, 0.9964, 0.0887], ["Ge", 0.7382, 0.258, 0.0882], ["Si", 0.5028, 0.502, 0.0843], ["Ge", 0.746, 0.7525, 0.0857], ["Si", 0.1129, 0.3674, 0.046], ["Ge", 0.3839, 0.127, 0.0477], ["Si", 0.119, 0.8721, 0.0362], ["Ge", 0.3872, 0.6285, 0.0375], ["Si", 0.6197, 0.3771, 0.0384], ["Ge", 0.8672, 0.1282, 0.0494], ["Si", 0.6092, 0.8669, 0.0426], ["Ge", 0.8847, 0.6283, 0.0438], ["Si", 0.9687, 0.2656, 0.007], ["Ge", 0.2731, 0.9965, 0.9997], ["Si", 0.0281, 0.7106, 0.9954], ["Ge", 0.2258, 0.4861, 0.9965], ["Si", 0.5183, 0.2211, 0.0008], ["Ge", 0.7303, 0.0178, 0.005], ["Si", 0.4661, 0.7723, 0.9871], ["Ge", 0.7794, 0.4869, 0.999], ["O", 0.8807, 0.366, 0.9856], ["Ta", 0.4398, 0.8805, 0.636], ["O", 0.9444, 0.6405, 0.5012], ["Ta", 0.9623, 0.9898, 0.5494], ["O", 0.2703, 0.6592, 0.7213], ["Al", 0.2921, 0.2341, 0.9375], ["O", 0.1365, 0.388, 0.7496], ["Ta", 0.8306, 0.4715, 0.7672], ["O", 0.3253, 0.2685, 0.8852], ["O", 0.3928, 0.6913, 0.9506], ["O", 0.281, 0.0079, 0.86], ["Al", 0.0817, 0.3347, 0.7004], ["Ta", 0.2193, 0.0996, 0.5191], ["O", 0.4461, 0.9591, 0.471], ["Ta", 0.0973, 0.5428, 0.5491], ["Ta", 0.6782, 0.2407, 0.889], ["Al", 0.6092, 0.5092, 0.8787], ["O", 0.0932, 0.1204, 0.8175], ["O", 0.2277, 0.8128, 0.9038], ["Ta", 0.87, 0.6115, 0.9015], ["O", 0.6117, 0.3792, 0.6821], ["O", 0.2213, 0.0864, 0.7538], ["O", 0.1382, 0.699, 0.5583], ["O", 0.2517, 0.9379, 0.52], ["Ta", 0.7758, 0.3043, 0.6919], ["Ta", 0.2218, 0.9902, 0.8013], ["O", 0.9645, 0.7438, 0.95], ["Ta", 0.4902, 0.4922, 0.6904], ["Al", 0.1603, 0.801, 0.5999], ["O", 0.3556, 0.0729, 0.639], ["O", 0.839, 0.8375, 0.7955], ["O", 0.2663, 0.5337, 0.7935], ["Al", 0.3769, 0.8516, 0.5022], ["O", 0.477, 0.5293, 0.5582], ["O", 0.7354, 0.153, 0.6664], ["O", 0.5456, 0.9983, 0.6051], ["O", 0.6594, 0.0195, 0.7585], ["O", 0.1425, 0.9645, 0.6893], ["O", 0.3686, 0.7352, 0.8307], ["O", 0.1862, 0.3577, 0.9439], ["Al", 0.8962, 0.8722, 0.9285], ["O", 0.7768, 0.7923, 0.9033], ["Ta", 0.3562, 0.6871, 0.7739], ["O", 0.8387, 0.0822, 0.5772], ["O", 0.0594, 0.4637, 0.6685], ["O", 0.5549, 0.7593, 0.6283], ["O", 0.5984, 0.781, 0.9649], ["O", 0.2453, 0.071, 0.9443], ["Ta", 0.98, 0.7574, 0.8016], ["Al", 0.2933, 0.4034, 0.7582], ["O", 0.4839, 0.8677, 0.8945], ["O", 0.0567, 0.9152, 0.5882], ["O", 0.6232, 0.1128, 0.4513], ["O", 0.425, 0.089, 0.7184], ["Al", 0.1845, 0.9645, 0.9046], ["O", 0.0008, 0.2297, 0.8888], ["O", 0.9813, 0.4902, 0.9069], ["O", 0.7586, 0.9125, 0.6349], ["Al", 0.7509, 0.9679, 0.8003], ["O", 0.4241, 0.2596, 0.9648], ["O", 0.8312, 0.6697, 0.6482], ["O", 0.3367, 0.3112, 0.7989], ["O", 0.0894, 0.1293, 0.5526], ["O", 0.3467, 0.8664, 0.6863], ["O", 0.0439, 0.7639, 0.7419], ["O", 0.7043, 0.7295, 0.4795], ["O", 0.4144, 0.9957, 0.7973], ["Ta", 0.172, 0.7928, 0.7042], ["O", 0.3101, 0.7328, 0.477], ["O", 0.2293, 0.471, 0.5728], ["O", 0.7293, 0.7821, 0.7221], ["O", 0.8406, 0.983, 0.9623], ["O", 0.0933, 0.8786, 0.8156], ["Al", 0.8166, 0.7198, 0.5187], ["O", 0.0219, 0.1787, 0.971], ["O", 0.1275, 0.7423, 0.6505], ["O", 0.3979, 0.3183, 0.6095], ["Al", 0.3766, 0.4701, 0.5948], ["O", 0.7593, 0.5481, 0.8644], ["O", 0.5708, 0.917, 0.6846], ["O", 0.3021, 0.549, 0.8832], ["O", 0.7459, 0.3286, 0.7515], ["O", 0.3906, 0.8994, 0.984], ["Al", 0.6186, 0.7772, 0.9114], ["O", 0.5417, 0.1357, 0.8748], ["Ta", 0.9528, 0.2027, 0.8308], ["Ta", 0.5652, 0.631, 0.5243], ["Al", 0.6205, 0.676, 0.7449], ["Al", 0.94, 0.1134, 0.9313], ["O", 0.3716, 0.3927, 0.713], ["Ta", 0.5165, 0.9607, 0.7387], ["Ta", 0.4828, 0.9907, 0.8535], ["O", 0.9788, 0.571, 0.7887], ["O", 0.7729, 0.2808, 0.8452], ["Ta", 0.7112, 0.0677, 0.616], ["O", 0.0165, 0.0096, 0.4888], ["O", 0.0784, 0.471, 0.4941], ["O", 0.7161, 0.6368, 0.5505], ["O", 0.2648, 0.8457, 0.7644], ["O", 0.4893, 0.7774, 0.5311], ["O", 0.2163, 0.1931, 0.4711], ["O", 0.715, 0.5851, 0.7773], ["Ta", 0.2608, 0.0839, 0.6945], ["O", 0.8195, 0.3891, 0.6397], ["O", 0.017, 0.9775, 0.9105], ["Ta", 0.3373, 0.3973, 0.8491], ["O", 0.9379, 0.2679, 0.7024], ["O", 0.6207, 0.1267, 0.9832], ["O", 0.9721, 0.5214, 0.5881], ["O", 0.9641, 0.7046, 0.858], ["O", 0.3639, 0.1481, 0.5468], ["O", 0.4806, 0.5749, 0.7517], ["O", 0.9522, 0.3499, 0.7981], ["Ta", 0.6993, 0.7721, 0.6652], ["Ta", 0.4458, 0.1662, 0.5976], ["O", 0.1858, 0.2269, 0.6828], ["O", 0.6346, 0.3845, 0.9133], ["O", 0.8666, 0.8588, 0.5373], ["O", 0.8528, 0.0749, 0.8187], ["O", 0.5011, 0.4381, 0.8473], ["O", 0.4106, 0.5387, 0.6426], ["O", 0.5465, 0.6507, 0.8892], ["O", 0.6125, 0.2005, 0.5926], ["O", 0.8705, 0.8734, 0.4458], ["O", 0.6054, 0.6279, 0.6912], ["O", 0.314, 0.8392, 0.6008], ["O", 0.6317, 0.9396, 0.8353], ["O", 0.1161, 0.6352, 0.4376], ["O", 0.7928, 0.1626, 0.919], ["Al", 0.083, 0.3733, 0.9007], ["Ta", 0.9184, 0.5208, 0.6449], ["O", 0.375, 0.3826, 0.4501], ["Ta", 0.3559, 0.7042, 0.8933], ["O", 0.1403, 0.4004, 0.8485], ["O", 0.1236, 0.6061, 0.9834], ["O", 0.8552, 0.4955, 0.711], ["Al", 0.0869, 0.4524, 0.7989], ["O", 0.7755, 0.5679, 0.95], ["O", 0.5077, 0.7914, 0.7596], ["O", 0.5414, 0.5437, 0.4728]]}, "definitions": "The barrier for holes is the channel's valence edge less the insulator's, and that for electrons is the insulator's conduction edge less the channel's. By our own rule, the glass's valence edge passes over one filled level for every 20 anions, which in oxides usually puts it 0.2 to 0.7 eV under the highest, and with nitrogen can put it further. Its conduction edge passes over up to as many empty levels that are spread over fewer than ten atoms.", "run_times": ["r²SCAN and HSE06 on the channel's crystal in our DFT code (8 atoms): 40 s on 16 vCPUs (AMD EPYC).", "melt, quench and vibrations of the glass with PET-MAD, 6 runs (105 atoms): 1,544 to 1,998 s each on 4 vCPUs (AMD EPYC, Intel Xeon).", "r²SCAN relaxation of the glass in our DFT code, 6 runs (105 atoms): 143 to 488 s each on 16 vCPUs (AMD EPYC).", "levels of the glass in our DFT code, once with HSE06 and twice with dielectric-dependent PBE0, 6 runs (105 atoms): 181 to 343 s each on 16 vCPUs (AMD EPYC).", "melt and quench of the insulator on the channel with PET-MAD, 10 runs (228 atoms): 685 to 3,094 s each on 16 vCPUs (AMD EPYC, Intel Xeon).", "r²SCAN relaxation of the stack in our DFT code, 10 runs (228 atoms): 155 to 822 s each on 16 vCPUs (AMD EPYC, Intel Xeon)."]}